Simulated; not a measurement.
{"formula": "Pd3Zn2Al", "space_group": "Cmmm", "property": "optical response and colour of a metal", "method": {"name": "r²SCAN", "program": "dft", "known_error": "In our tests on 21 metals, its reflectance near 633 nm missed the measured one by 4 percentage points in the median, but by 19 to 28 in copper, TiN and AuAl₂, and in an earlier test by 38 in VN."}, "notes": ["The spectrum is that of independent particles, without local fields or spin–orbit coupling. The free electrons' damping isn't calculated, but taken as 0.1 eV. The transitions between bands are smeared by 0.1 eV, and their lifetimes, which would smooth peaks and dips, are left out.", "A reflectance is a flat surface's at normal incidence, and the colour is that of its mirror reflection in daylight. They and ε are means over polarisations. The film is free-standing and has that mean ε, and the sunlight is AM1.5G. The sphere is far smaller than the wavelength, and a value for a range is a mean over photon energy.", "The lowest plasmon is taken as the first energy at which ε₁ rises through zero with an ε₂ under 2, or under 5 if that zero is sharp. The strongest peak of energy loss can lie far higher. Over 8 eV ε₁ often grazes zero, so the plasmon can be many eV wide, and another zero could have counted. Its energy hasn't been tested against measurement."], "structure": {"cell": {"a": 4.26, "b": 12.792, "c": 6.172}, "sites": [["Pd", "4k", 0, 0, 0.2522], ["Pd", "8n", 0, 0.3314, 0.2562], ["Zn", "2b", 0.5, 0, 0], ["Zn", "2c", 0.5, 0, 0.5], ["Zn", "4i", 0, 0.1666, 0], ["Al", "4j", 0, 0.1648, 0.5]], "relaxed_in": "r²SCAN", "starting_structure": "a calculated one from the Alexandria database"}, "values": {"unscreened_plasma_energy_of_free_electrons_eV": 7.19, "least_unscreened_plasma_energy_over_polarisations_eV": 6.86, "polarisation_of_plasmon_and_onset": "none, as they are those of the mean ε", "lowest_plasmon_eV": 15.96, "interband_onset_eV": null, "reflectance_percent": {"450 nm": 39, "550 nm": 57, "633 nm": 75, "650 nm": 78}, "permittivity_at_633_nm": {"ε1": -8.6, "ε2": 4.6}, "interband_ε2": {"0.5 eV": 53, "0.75 eV": 16, "1 eV": 7.4, "1.25 eV": 4.5, "1.5 eV": 3.2, "2 eV": 4.0, "3 eV": 6.2, "5 eV": 7.3}, "plasmonic_quality_−ε1/ε2_at_633_nm": 1.9, "colour_CIELAB": {"L*": 81, "a*": 7, "b*": 20, "C*": 21}, "sunlight_absorbed_by_an_opaque_piece_percent": 25, "daylight_through_a_10_nm_film_percent": 55, "width_of_hyperbolic_range_eV": 0.0, "absorption_of_a_small_sphere_in_water_um2_per_um3": {"400 to 700 nm": 37, "700 to 1350 nm": 1.9}, "mean_interband_ε2_from_800_to_2500_nm": 12}, "ground_state": {"method": "r²SCAN", "program": "dft", "energy_above_hull_meV_per_atom": 8, "magnetic_order": "none"}, "notes_on_the_results": {"notes": ["The free electrons' plasma energy is 7.19 eV (7.1 along a, 6.9 along b and 7.6 along c). The mean ε₁ first rises through zero at 3.25 eV, but with an ε₂ of 6.0 that is too damped to count as a plasmon. The lowest zero that is sharp, or has little loss, is the plasmon at 15.96 eV.", "Up to 8 eV, the mean ε₂ of the transitions between bands has a local peak of 7.3 at 5.0 eV. It is already over 1 at 0.3 eV, the lowest energy that is looked at, so no onset is given. A clear window, in which it stays under 1 just above the plasmon, is looked for only where the plasmon lies under 5 eV.", "At 633 nm, depending on the polarisation, it reflects 73% along a, 73% along b and 80% along c, a contrast of 7 points.", "Between 0.5 and 5 eV, a small sphere of it in water absorbs with its most prominent peak at 2.40 eV, where its cross-section for each volume is 47 μm² per μm³ and ε is −3.8 + 5.1i for the polarisation that absorbs most. The sphere's plasmon needs ε₁ near −3.5 and a small ε₂.", "From 6.35 eV to 6.57 eV, ε₁ is negative for one polarisation and positive for another, and that is the widest of several such stretches. But to count as hyperbolic it has to be larger in size than ε₂ in both, and no such range is 0.05 eV wide. Within that stretch it comes nearest at 6.45 eV, where ε is 0.10 + 4.5i along a, 0.07 + 4.5i along b and −0.10 + 4.3i along c."]}, "run_times": {"this_property": ["r²SCAN single point with independent-particle optics (12 atoms, 360 k-points, 180-point k-mesh for the optics, 168 bands, k·p interpolation between the k-points): 3.9 min on 4 vCPUs (Intel Xeon)."]}}